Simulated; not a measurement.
{"formula": "Rb2PbP4O12", "space_group": "I-4", "property": "refractive index and optical absorption", "method": {"name": "r²SCAN with spin–orbit coupling, by independent particles, with the shift that would give HSE06's gap without the coupling, and without excitons, local fields or phonons", "program": "dft", "known_error": "In our tests it missed 15 measured gaps of compounds of Tl, Pb or Bi by 0.4 eV on average, mostly too low, and eight refractive indices were 4% too high."}, "notes": ["Each transition is smeared by 0.1 eV, which limits how well an onset is placed.", "The remaining notes are on the crystal's structure and ground state.", "The gap in r²SCAN is typically 20 to 30% too narrow, by our tests.", "With spin–orbit coupling a gap in r²SCAN is usually too narrow, so it needn't be nearer the real one than the gap without."], "values": {"refractive_index_at_long_wavelengths": 1.63, "electronic_permittivity": 2.67, "refractive_index_at_589_nm": 1.65, "refractive_index_at_589_nm_by_polarisation": {"across c": 1.64, "along c": 1.67}, "birefringence_at_long_wavelengths": 0.022, "birefringence_at_589_nm": 0.024, "abbe_number": 50, "onset_of_direct_absorption_at_1_per_μm_eV": 5.63, "onset_above_band_gap_eV": 0.03, "onset_of_direct_absorption_at_10_per_μm_eV": 5.84, "direct_absorption_at_589_nm_per_μm": 0, "efficiency_of_an_ideal_solar_cell_0.5_μm_thick_by_direct_absorption_percent": 0.0}, "structure": {"cell": {"a": 7.595, "c": 10.4}, "sites": [["Rb", "4e", 0, 0, 0.1732], ["Pb", "2c", 0, 0.5, 0.25], ["P", "8g", 0.1574, 0.2147, 0.5314], ["O", "8g", 0.0502, 0.8079, 0.5637], ["O", "8g", 0.1224, 0.6891, 0.0438], ["O", "8g", 0.1879, 0.7522, 0.3428]], "relaxed_in": "r²SCAN", "starting_structure": "a guess, made by putting other elements into another crystal's structure, and relaxing or resizing it with learned potentials"}, "ground_state": {"method": "r²SCAN", "program": "dft", "energy_above_hull_meV_per_atom": 0, "magnetic_order": "none"}, "notes_on_the_results": {"notes": ["Every transition is moved up by 0.85 eV, which without the coupling would make the least direct gap 6.81 eV, as in HSE06. The coupling narrows r²SCAN's least direct gap by 1.18 eV, to 4.78 eV, which the shift makes 5.63 eV. It narrows r²SCAN's band gap by 0.98 eV, and the same change turns the 6.58 eV in HSE06 into 5.60 eV.", "Up to 13 eV, the mean ε₂, smoothed by 0.1 eV, has 7 peaks, of which the lowest in energy and the most prominent are 1.5 at 6.1 eV, 1.7 at 7.5 eV, 1.5 at 8.9 eV and 3.0 at 11.1 eV.", "Without the coupling, by the same functional and shift, absorption would reach 1 per μm at 6.81 eV, which is 0.23 eV above its band gap of 6.58 eV; the index at 589 nm would be 1.64; the Abbe number would be 55.9; a film's efficiency would be 0.0%."]}, "run_times": {"this_property": ["HSE06 single point with band energies (19 atoms, 16 k-points, bands at 4 k-points): 21 s on 16 vCPUs (AMD EPYC).", "r²SCAN+SOC single point with band energies (19 atoms, 3×3×3 k-mesh, with a search for the band edges over many further k-points): 10 s on 16 vCPUs (AMD EPYC).", "r²SCAN+SOC single point with independent-particle optics (19 atoms, 4×4×4 k-mesh, 12×12×12 k-mesh for the optics, 258 bands): 9.4 min on 16 vCPUs (AMD EPYC).", "r²SCAN single point with independent-particle optics (19 atoms, 4×4×4 k-mesh, 12×12×12 k-mesh for the optics, 129 bands): 74 s on 16 vCPUs (AMD EPYC).", "r²SCAN single point with independent-particle optics (19 atoms, 4×4×4 k-mesh, 129 bands, k·p interpolation between the k-points): 65 s on 4 vCPUs (AMD EPYC).", "Together these used 3.0 vCPU-hours."]}}